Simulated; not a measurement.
{"formula": "Sr3Ni2Ga3", "space_group": "Cmcm", "property": "electric field gradients and quadrupole couplings", "method": {"name": "r²SCAN", "program": "our DFT code", "known_error": "In our tests on 74 crystals, 83 quadrupole couplings of various elements lay typically 10% from the measured ones, and within 25% four times in five, though small ones can be far off."}, "notes": ["The gradients are for atoms at rest. Vzz is the tensor's principal value of largest size. A coupling is the size of eQVzz/h, for the isotope's tabulated quadrupole moment Q (Stone, IAEA, INDC(NDS)-0833, 2021). A site's number counts its element's sites in the structure's order.", "The gradient at Ni is less sure than the known error says. In our repeats of gradients over 0.3 × 10²¹ V/m² that passed our other checks, our DFT code's and VASP's sizes differed by over a quarter at 17 of 48 sites of Ni and 12 of 44 of Ir, against 4% of all others."], "caution": "Some of these results are doubtful; see the notes after them.", "values": {"sites": {"Sr1": {"Vzz_1e21_V_per_m2": 2.7, "asymmetry": 0.82, "isotope": "87Sr", "quadrupole_coupling_size_MHz": 19.9, "highest_NQR_line_MHz": 3.13}, "Sr2": {"Vzz_1e21_V_per_m2": 4.37, "asymmetry": 0.51, "isotope": "87Sr", "quadrupole_coupling_size_MHz": 32.2, "highest_NQR_line_MHz": 5.25}, "Ni": {"Vzz_1e21_V_per_m2": -1.31, "asymmetry": 0.37, "isotope": "61Ni", "quadrupole_coupling_size_MHz": 5.15, "highest_NQR_line_MHz": 2.63}, "Ga1": {"Vzz_1e21_V_per_m2": 10.0, "asymmetry": 0.27, "Vzz_axis": "along a", "isotope": "69Ga", "quadrupole_coupling_size_MHz": 41.5, "highest_NQR_line_MHz": 21.0}, "Ga2": {"Vzz_1e21_V_per_m2": 4.71, "asymmetry": 0.15, "Vzz_axis": "at 70° to its shortest bond (to Ni)", "isotope": "69Ga", "quadrupole_coupling_size_MHz": 19.5, "highest_NQR_line_MHz": 9.78}}}, "structure": {"cell": {"a": 4.168, "b": 11.65, "c": 15.559}, "sites": [["Sr", "4c", 0, 0.1447, 0.25], ["Sr", "8f", 0, 0.4428, 0.1048], ["Ni", "8f", 0, 0.2646, 0.6085], ["Ga", "4c", 0, 0.8425, 0.25], ["Ga", "8f", 0, 0.1795, 0.0384]], "relaxed_in": "r²SCAN", "starting_structure": "a guess, made by putting other elements into a known structure and scaling its cell"}, "ground_state": {"method": "r²SCAN", "program": "our DFT code", "energy_above_hull_meV_per_atom": 74, "magnetic_order": "none"}, "notes_on_the_results": {"notes": ["By Löwdin's projections, Ga1's p orbital along the axis of Vzz holds 0.66 electrons, and the two across it 0.89 each on average; Ga2's p orbital along the axis of Vzz holds 0.75 electrons, and the two across it 0.78 each on average. These counts move charge from anions to cations, so they compare only between sites with like neighbours, and to about 0.03 electron. In our tests such counts followed large changes of a gradient, but not always those of about 10%.", "At Sr1, Sr2 and Ni, a coarser mesh of k-points may change the gradient by up to a quarter, or by 0.04 × 10²¹ V/m² where it is small.", "Where the asymmetry is near 1, Vzz's sign and axis say little.", "The remaining notes are on the crystal's structure and ground state.", "Another structure of this formula, one from Alexandria in space group C2/m, lies 25 meV per atom below the crystal."]}, "run_times": {"this_property": ["Our DFT code, r²SCAN single point with electric field gradients, 2 runs (16 atoms): 21 s (288 k-points) and 50 s (480 k-points) on 16 vCPUs.", "Our DFT code, r²SCAN single point (16 atoms, 288 k-points): 37 s on 16 vCPUs (Intel Xeon).", "Together these used 29 vCPU-minutes."]}}